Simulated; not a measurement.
{"formula": "Rb2SiSeS2", "space_group": "C2/m", "property": "spin–orbit splittings at the band edges", "method": {"name": "r²SCAN with spin–orbit coupling", "program": "dft", "known_error": "In our tests on 11 semiconductors with no atom heavier than tellurium, r²SCAN's split-off energies were typically 5% under the measured ones (in Carrier and Wei, arXiv:cond-mat/0403409), while its gaps are usually too narrow, and its spin splittings have had only one test against measurement (Sakano et al., arXiv:1205.3005)."}, "notes": ["The bands, and so the gap, were made self-consistent with spin–orbit coupling, with no atom moved.", "The crystal has an inversion, which with time reversal keeps every level twofold, so no band's spins are split.", "Coordinates of k are in the reciprocal axes of the conventional cell.", "The remaining notes are on the crystal's structure and ground state.", "The gap in r²SCAN+rVV10 is typically 20 to 30% too narrow, by our tests."], "structure": {"cell": {"a": 13.313, "b": 6.891, "c": 9.651, "beta": 125.24}, "sites": [["Rb", "4i", 0.0768, 0, 0.3616], ["Rb", "4i", 0.2919, 0, 0.1752], ["Si", "4i", 0.3852, 0, 0.8235], ["Se", "4i", 0.3925, 0, 0.5996], ["S", "4g", 0, 0.2645, 0], ["S", "4i", 0.2126, 0, 0.7775]], "relaxed_in": "r²SCAN+rVV10", "starting_structure": "a calculated one from the Open Quantum Materials Database"}, "values": {"r²SCAN_gap_without_the_coupling_eV": 2.92, "r²SCAN_gap_with_the_coupling_eV": 2.9, "valence_top_at": "zone-boundary point k = (1, 0, 0)", "conduction_bottom_at": "zone-boundary point k = (1, 0, −0.5)", "valence_spin_splitting_meV": 0, "valence_spin_splitting_coefficient_α_eV_Å": 0, "conduction_spin_splitting_meV": 0, "conduction_spin_splitting_coefficient_α_eV_Å": 0}, "ground_state": {"method": "r²SCAN+rVV10", "program": "dft", "energy_above_hull_meV_per_atom": 0, "magnetic_order": "none"}, "notes_on_the_results": {"notes": ["Without the coupling, neither edge is a threefold level that lies clear of the other bands, so no split-off energy is given.", "The remaining notes are on the crystal's structure and ground state.", "The crystal's relaxation began in space group P-1 with 12 atoms in the primitive cell, and ended within 0.03 Å of the higher symmetry of space group C2/m."]}, "run_times": {"this_property": ["r²SCAN single point (12 atoms, 36 k-points): 16 s on 4 vCPUs (Intel Xeon).", "r²SCAN single point (12 atoms, 120 k-points): 10 s on 16 vCPUs (Intel Xeon).", "r²SCAN single point with band energies, 2 runs (12 atoms, 36 k-points): 5 s (bands at 29 k-points) and 8 s (bands at 126 k-points) on 16 vCPUs (Intel Xeon).", "r²SCAN single point with band energies (12 atoms, 36 k-points, bands at 15 k-points): 33 s on 4 vCPUs (Intel Xeon).", "r²SCAN+SOC single point with band energies (12 atoms, 36 k-points, with a search for the band edges over many further k-points): 27 s on 16 vCPUs (Intel Xeon).", "Together these used 17 vCPU-minutes."]}}